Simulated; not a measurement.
{"formula": "Ag2FeGeS4", "space_group": "I-42m", "property": "refractive index and optical absorption", "method": {"name": "r²SCAN by independent particles, moved to HSE06's gap, without excitons, local fields, phonons or spin–orbit coupling", "program": "dft", "known_error": "We have no test on magnets, and in our tests on 54 other crystals with direct gaps over 1.2 eV, it missed the refractive index measured below the gap by 3% on average."}, "notes": ["HSE06 can open a false gap in a magnetic chalcogenide, pnictide or intermetallic compound of V, Cr, Fe, Co or Ni that is really a metal, or make a real gap far too wide: in one of our tests three times the measured one.", "The onsets share the error of HSE06's gap. In our tests on 44 magnetic insulators of 3d metals, HSE06 missed the measured gap, mostly an edge of absorption, by 0.7 eV on average, and was usually too wide.", "The remaining notes are on the crystal's structure and ground state.", "r²SCAN can choose the wrong magnetic order, or give one to a crystal that really has none."], "caution": "Some of these results are doubtful; see the notes after them.", "structure": {"cell": {"a": 5.372, "c": 11.851}, "sites": [["Ag", "4d", 0, 0.5, 0.25], ["Fe", "2a", 0, 0, 0], ["Ge", "2b", 0, 0, 0.5], ["S", "8i", 0.2436, 0.2436, 0.3919]], "relaxed_in": "r²SCAN", "starting_structure": "a calculated one from the Open Quantum Materials Database"}, "values": {"refractive_index_at_long_wavelengths": 2.55, "electronic_permittivity": 6.53, "refractive_index_at_589_nm": 2.93, "refractive_index_at_589_nm_by_polarisation": {"across c": 2.86, "along c": 3.05}, "birefringence_at_long_wavelengths": 0.065, "birefringence_at_589_nm": 0.195, "abbe_number": null, "onset_of_direct_absorption_at_1_per_μm_eV": 2.17, "onset_above_band_gap_eV": 0.0, "onset_of_direct_absorption_at_10_per_μm_eV": 2.72, "direct_absorption_at_589_nm_per_μm": 0, "efficiency_of_an_ideal_solar_cell_0.5_μm_thick_by_direct_absorption_percent": 18.9}, "ground_state": {"method": "r²SCAN", "program": "dft", "energy_above_hull_meV_per_atom": 14, "magnetic_order": "antiferromagnetic"}, "notes_on_the_results": {"notes": ["Every transition is moved up by 1.20 eV, which makes the least direct gap 2.17 eV, as in HSE06. That is also its band gap.", "The transition across r²SCAN's least direct gap is weak: its Kane energy 2|p|²/m is 0.13 eV, as a mean over polarisations (0.00 across c and 0.39 along c). The first transition at that point whose mean Kane energy is 1 eV or more lies 2.51 eV higher.", "The polarisations' onsets lie close together: their spread, from where one reaches 1 per μm to where all do, is 0.06 eV.", "Up to 9 eV, the mean ε₂, smoothed by 0.1 eV, has peaks of 1.1 at 2.3 eV, 5.8 at 3.0 eV, 5.6 at 5.7 eV and 7.9 at 8.0 eV.", "The mean index rises by 0.2095 from 656 to 486 nm, for an Abbe number of 9.2, which doesn't count, since the crystal absorbs at or near those wavelengths.", "Sunlight (AM1.5G) offers 11.2 mA/cm² above the band gap of 2.17 eV, of which a film 500 nm thick on a mirror, with no reflection at its front, absorbs 11.0. With only the radiative loss of a perfect absorber with that gap, a film's efficiency would be 18.9%. That is as uncertain as the absorption near the edge.", "The shift exceeds the gap that it corrects, so the strength of the absorption near the edge is uncertain. Where that absorption is strong, the index is uncertain too, even at long wavelengths. In a magnet one shift for all transitions is crude, and those within an ion's own shell, which colour many such crystals, are missing.", "The order of its spins splits polarisations that the given structure makes alike, so the spread of the onsets is unsure, and the birefringence may owe something to that order.", "The remaining notes are on the crystal's structure and ground state.", "Without a U, the gap in r²SCAN of a compound with moments on an open d shell can be several times too narrow."]}, "run_times": {"this_property": ["HSE06 single point with band energies (16 atoms, 25 k-points, bands at 7 k-points, spin-polarised): 77 s on 16 vCPUs (AMD EPYC).", "r²SCAN single point with independent-particle optics (16 atoms, 128 k-points, 64-point k-mesh for the optics, 167 bands, k·p interpolation between the k-points, spin-polarised): 52 s on 16 vCPUs (AMD EPYC).", "r²SCAN single point with independent-particle optics (16 atoms, 128 k-points, 1 k-point for the optics, 34 empty bands, spin-polarised): 45 s on 16 vCPUs (AMD EPYC).", "Together these used 46 vCPU-minutes."]}}